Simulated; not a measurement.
{"formula": "NaLaCdBr6", "space_group": "P-31c", "property": "band gap", "method": {"name": "HSE06, without phonons or spin–orbit coupling, but for the values that name the coupling", "program": "dft"}, "structure": {"cell": {"a": 7.194, "c": 12.945}, "sites": [["Na", "2b", 0, 0, 0], ["La", "2c", "1/3", "2/3", 0.25], ["Cd", "2d", "2/3", "1/3", 0.25], ["Br", "12i", 0.0178, 0.3539, 0.6246]], "relaxed_in": "r²SCAN+rVV10", "starting_structure": "a calculated one from the Alexandria database"}, "values": {"band_gap_eV": 4.59, "gap_type": "direct", "valence_top_at": "Γ", "conduction_bottom_at": "Γ", "least_direct_gap_eV": 4.59, "band_gap_with_spin_orbit_eV": 4.5}, "ground_state": {"method": "r²SCAN+rVV10", "program": "dft", "energy_above_hull_meV_per_atom": 66, "band_gap_eV": 3.94, "magnetic_order": "none"}, "notes_on_the_results": {"notes": ["The gap with spin–orbit coupling is HSE06's, less the 0.09 eV that the coupling takes from the gap in r²SCAN on this structure."], "on_the_method": {"known_error": "In our tests on ten ionic halides to which it gave 4 to 6 eV, HSE06 was 1.1 to 2.6 eV narrower than the measured band gap."}}, "run_times": {"this_property": ["HSE06 single point with band energies (18 atoms, 12 k-points, bands at 5 k-points): 36 s on 16 vCPUs (Intel Xeon).", "r²SCAN single point, 2 runs (18 atoms): 17 s (32 k-points) and 20 s (75 k-points) on 4 vCPUs (Intel Xeon).", "r²SCAN single point with band energies (18 atoms, 32 k-points, bands at 24 k-points): 12 s on 16 vCPUs (Intel Xeon).", "r²SCAN single point with band energies (18 atoms, 32 k-points, bands at 15 k-points): 26 s on 4 vCPUs (Intel Xeon).", "r²SCAN+SOC single point with band energies (18 atoms, 32 k-points, with a search for the band edges over many further k-points): 22 s on 16 vCPUs (Intel Xeon).", "Together these used 23 vCPU-minutes.", "Of these, the runs added for a study of the band edges with spin–orbit coupling (methods run: r²SCAN, r²SCAN+SOC) used 13 vCPU-minutes.", "A calculation may also rest on runs that weren't added for it."]}}